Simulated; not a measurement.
{"material": "ZrRuSi on CdZnTe₂(001)", "family": "metallic compounds on III–V and II–VI semiconductors", "design": {"semiconductor": "CdZnTe2", "face": "(001)", "contact": "ZrRuSi"}, "name": "ZrRuSi on CdZnTe₂(001)", "semiconductor": "CdZnTe2", "semiconductor_face": "(001)", "contact": "ZrRuSi", "contact_structure": "relaxed from COD 1527597", "contact_space_group": "P-62m", "spin": "none, so any magnetic order is left out", "terminating_element": null, "segregated_element": null, "method": "Periodic cells of alternating semiconductor and contact, each with two interfaces and its own orientation of the contact, which takes the strain. The learned potential PET-MAD chose each cell's endings and arrangement. Our DFT code then relaxed all but the semiconductor's middle in r²SCAN (PAW, 480 eV). A barrier joins r²SCAN's Fermi level to the bulk's HSE06 band edges through the electrostatic potential in that middle, with spin–orbit coupling in the valence edge. It and the interface energy are means of the cell's two interfaces. The interface energy is against the bulk semiconductor and the strained contact, whose strain energy is the learned potential's, at the chemical potentials given, and against the pure element for any added atoms. A relaxation has settled once its forces are under 0.12 eV/Å and the next step promises under 0.03 eV, or once they are under 0.35 eV/Å and two steps have gained under 0.03 eV.", "check_against_measurements": {"summary": "This method failed its comparison with measurements on such contacts. Against 47 published barriers of cleanly laid contacts on III–V crystals, nearly all pure metals and two on an antimony-covered face, it was 0.30 eV off (root mean square), and 0.19 eV too low on average. The difference between two contacts on one crystal was 0.22 eV off, which is worse than the 0.17 eV of predicting none, though the difference between two semiconductors under one metal did beat that. These compounds, the ordered alloys and interface energies are unchecked. So these values are this method's, and aren't known to be a real contact's.", "properties": {}}, "notes": ["every interface is clean and at 0 K; the search lets the outer 3 to 4 Å of each crystal mix, which for a reactive metal can take up most or all of the contact, as that may be only 11 Å thick", "the search is short and can miss the lowest arrangement, and the barriers have no image lowering or band bending", "the k-mesh is shifted to leave out the zone's centre, so states at a band's very edge aren't sampled; a negative barrier means that the Fermi level lies in the band, and its size is rough", "VASP supplied the band edges' small steps from the k-mesh to the true extrema, and the spin–orbit shift", "CdZnTe₂ is an ordered crystal, which stands for the alloy with equal parts", "a parent compound's calculated gap is 0.2 to 0.4 eV too narrow, so this crystal's is probably narrower than the real alloy's", "the comparison with measurements above has no II–VI crystal; in a separate one, electron barriers on ZnS, ZnTe and CdTe were nearly 0.4 eV too low"], "caution": "Some of these results are doubtful; see the notes after them.", "electron_barrier_eV": 0.75, "hole_barrier_eV": 0.73, "hse06_band_gap_eV": 1.48, "interface_energy_J_per_m2": 0.66, "values_are": "means over the cells", "cells_without_a_result": 0, "barrier_standard_error_eV": 0.26, "barrier_standard_error_is": "from the difference between a cell's two interfaces", "chemical_potentials_against_the_elements_eV": {"Cd": -0.74, "Zn": -0.74, "Te": -0.37, "Zr": -0.99, "Ru": -0.99, "Si": -0.99}, "cells": [{"contact_face": "(10-10)", "contact_strains_percent": [5.8, -4.4], "area_angstrom2": 99.8, "formula": "Cd20Ru24Si24Te48Zn19Zr32", "electron_barrier_eV": 0.95, "hole_barrier_eV": 0.53, "interface_energy_J_per_m2": 0.51, "rough_electron_barriers_at_the_semiconductors_upper_and_lower_faces_from_the_field_in_its_middle_eV": [1.32, 0.57], "k_mesh": [4, 4, 1], "largest_force_eV_per_angstrom": 0.061, "relaxation_settled": true, "thickest_mixed_layer_angstrom": 0.0, "contact_atoms": 80, "contact_atoms_over_3.6_angstrom_from_the_semiconductors": 53, "structure_from_the_learned_potential": {"lattice_angstrom": [[4.468, 8.936, 0.0], [-8.936, 4.468, 0.0], [1.504, 0.367, 42.181]], "species": ["Ru", "Ru", "Ru", "Ru", "Si", "Si", "Si", "Si", "Zr", "Zr", "Zr", "Zr", "Zr", "Zr", "Zr", "Zr", "Te", "Te", "Te", "Te", "Te", "Te", "Te", "Cd", "Cd", "Cd", "Cd", "Cd", "Te", "Te", "Te", "Te", "Te", "Zn", "Zn", "Zn", "Zn", "Zn", "Te", "Te", "Te", "Te", "Te", "Cd", "Cd", "Cd", "Cd", "Cd", "Te", "Te", "Te", "Te", "Te", "Zn", "Zn", "Zn", "Zn", "Zn", "Te", "Te", "Te", "Te", "Te", "Cd", "Cd", "Cd", "Cd", "Cd", "Te", "Te", "Te", "Te", "Te", "Zn", "Zn", "Zn", "Zn", "Zn", "Te", "Te", "Te", "Te", "Te", "Cd", "Cd", "Cd", "Cd", "Cd", "Te", "Te", "Te", "Te", "Te", "Zn", "Zn", "Zn", "Te", "Te", "Te", "Te", "Te", "Te", "Zn", "Zr", "Zr", "Zr", "Zr", "Zr", "Zr", "Zr", "Zr", "Si", "Si", "Si", "Si", "Ru", "Ru", "Ru", "Ru", "Si", "Si", "Si", "Si", "Ru", "Ru", "Ru", "Ru", "Zr", "Zr", "Zr", "Zr", "Ru", "Ru", "Ru", "Ru", "Si", "Si", "Si", "Si", "Zr", "Zr", "Zr", "Zr", "Zr", "Zr", "Zr", "Zr", "Si", "Si", "Si", "Si", "Ru", "Ru", "Ru", "Ru", "Si", "Si", "Si", "Si", "Ru", "Ru", "Ru", "Ru", "Zr", "Zr", "Zr", "Zr"], "cartesian_positions_angstrom": [[3.623, 8.394, -17.706], [0.653, 7.444, -17.704], [-3.041, 6.144, -17.696], [-6.009, 5.186, -17.742], [-4.331, 10.44, -17.349], [1.331, 4.99, -17.352], [-5.351, 2.62, -17.276], [-2.051, 3.726, -17.257], [0.344, 2.512, -16.75], [1.405, 10.154, -16.888], [-5.368, 7.898, -16.886], [-2.07, 9.209, -16.596], [-3.002, 12.588, -15.987], [-4.173, 4.42, -15.677], [-0.755, 5.448, -15.669], [2.698, 6.601, -15.609], [-3.263, 7.052, -15.046], [-0.893, 0.522, -15.019], [0.238, 8.141, -14.992], [1.73, 3.993, -14.408], [-3.567, 10.395, -14.137], [-2.162, 3.954, -13.47], [-6.118, 4.574, -13.518], [-6.781, 6.876, -11.994], [-2.147, 1.51, -11.941], [2.218, 7.728, -11.787], [-2.261, 11.393, -11.726], [-2.299, 5.972, -11.582], [0.023, 6.678, -10.214], [-4.562, 6.754, -10.191], [0.025, 2.23, -10.17], [0.051, 11.131, -10.192], [-4.546, 11.199, -10.133], [-4.49, 4.448, -8.73], [-0.045, 8.922, -8.714], [0.02, 4.465, -8.706], [-8.91, 4.479, -8.669], [-4.459, 8.974, -8.678], [-6.686, 4.466, -7.226], [2.236, 4.467, -7.235], [2.213, 8.938, -7.253], [-2.24, 4.477, -7.272], [-2.244, 8.932, -7.232], [-2.234, 11.169, -5.514], [-6.702, 6.702, -5.514], [2.234, 6.702, -5.514], [-2.234, 2.234, -5.514], [-2.234, 6.702, -5.514], [0.0, 11.169, -3.791], [-4.468, 6.702, -3.791], [-4.468, 11.169, -3.791], [0.0, 2.234, -3.791], [0.0, 6.702, -3.791], [-4.468, 4.468, -2.326], [-4.468, 8.936, -2.326], [0.0, 0.0, -2.326], [0.0, 4.468, -2.326], [0.0, 8.936, -2.326], [-6.702, 4.468, -0.862], [2.234, 4.468, -0.862], [2.234, 8.936, -0.862], [-2.234, 4.468, -0.862], [-2.234, 8.936, -0.862], [-2.234, 11.169, 0.862], [-6.702, 6.702, 0.862], [2.234, 6.702, 0.862], [-2.234, 2.234, 0.862], [-2.234, 6.702, 0.862], [0.0, 11.169, 2.586], [-4.468, 6.702, 2.586], [-4.468, 11.169, 2.586], [0.0, 2.234, 2.586], [0.0, 6.702, 2.586], [-4.468, 4.468, 4.05], [-4.468, 8.936, 4.05], [0.0, 0.0, 4.05], [0.0, 4.468, 4.05], [0.0, 8.936, 4.05], [-6.702, 4.468, 5.514], [2.234, 4.468, 5.514], [2.234, 8.936, 5.514], [-2.234, 4.468, 5.514], [-2.234, 8.936, 5.514], [-2.153, 11.179, 7.31], [-6.796, 6.714, 7.272], [2.42, 6.693, 7.205], [-2.2, 2.232, 7.297], [-2.366, 6.696, 7.174], [-4.513, 6.527, 8.95], [-4.398, 2.356, 9.059], [-0.0, 6.658, 8.79], [-4.439, 11.408, 9.066], [-0.012, 2.047, 9.12], [-4.216, 8.954, 9.406], [-0.19, 4.402, 10.013], [0.137, 8.951, 10.056], [-2.247, 8.902, 11.528], [1.628, 8.341, 12.185], [-5.587, 5.973, 12.436], [-0.566, 4.252, 12.735], [-5.89, 9.758, 13.112], [-4.023, 2.934, 13.132], [-2.868, 10.87, 13.268], [-0.512, 9.316, 14.015], [-3.712, 7.998, 13.854], [-1.574, 1.552, 13.872], [-7.261, 7.389, 14.219], [-2.656, 4.87, 14.933], [-4.908, 11.717, 15.001], [0.711, 6.261, 14.696], [-6.132, 4.029, 14.78], [-8.434, 5.273, 15.407], [-1.654, 7.358, 15.423], [1.727, 8.607, 15.488], [-4.941, 6.289, 15.519], [-5.599, 8.881, 15.805], [-2.639, 9.851, 15.8], [-3.442, 2.202, 15.83], [-0.502, 3.172, 15.891], [-4.4, 10.202, 17.452], [1.122, 4.719, 16.962], [-1.152, 11.45, 17.027], [-2.221, 3.493, 17.528], [-1.196, 5.695, 17.243], [-4.314, 4.662, 17.303], [2.389, 6.904, 17.271], [-3.456, 12.437, 17.246], [-3.532, 7.598, 17.36], [-6.919, 6.488, 17.305], [-0.238, 8.728, 17.291], [-1.34, 0.901, 17.378], [-2.33, 10.073, 18.711], [-6.026, 8.84, 18.677], [-3.817, 2.109, 18.703], [-0.088, 3.376, 18.729], [-1.623, 7.455, 19.234], [-5.014, 6.339, 19.212], [1.67, 8.557, 19.224], [-8.339, 5.224, 19.231], [-4.935, 11.694, 19.704], [0.684, 6.036, 19.519], [-6.021, 3.823, 19.537], [-2.693, 5.015, 19.738], [-3.825, 8.376, 20.614], [-7.122, 7.132, 20.737], [-0.43, 9.37, 20.75], [-1.592, 1.682, 20.604], [-2.728, 10.818, 21.086], [-6.171, 9.672, 21.085], [-3.923, 2.972, 21.09], [-0.481, 4.118, 21.102], [-7.934, 4.482, 21.616], [1.803, 7.74, 21.615], [-4.896, 5.495, 21.581], [-1.215, 6.711, 21.619], [3.338, 9.236, 22.882], [0.034, 7.982, 23.332], [-6.632, 5.684, 23.317], [-3.326, 6.955, 22.868], [-2.084, 9.144, 23.063], [-5.67, 7.946, 23.042], [1.0, 10.188, 23.074], [0.197, 2.457, 23.076], [-4.698, 11.013, 22.922], [0.891, 5.38, 23.047], [-5.776, 3.1, 23.021], [-2.423, 4.247, 22.973]]}, "structure_relaxed_in_r2scan": {"lattice_angstrom": [[4.468, 8.936, 0.0], [-8.936, 4.468, 0.0], [1.422, 0.3, 42.339]], "species": ["Ru", "Ru", "Ru", "Ru", "Si", "Si", "Si", "Si", "Zr", "Zr", "Zr", "Zr", "Zr", "Zr", "Zr", "Zr", "Te", "Te", "Te", "Te", "Te", "Te", "Te", "Cd", "Cd", "Cd", "Cd", "Cd", "Te", "Te", "Te", "Te", "Te", "Zn", "Zn", "Zn", "Zn", "Zn", "Te", "Te", "Te", "Te", "Te", "Cd", "Cd", "Cd", "Cd", "Cd", "Te", "Te", "Te", "Te", "Te", "Zn", "Zn", "Zn", "Zn", "Zn", "Te", "Te", "Te", "Te", "Te", "Cd", "Cd", "Cd", "Cd", "Cd", "Te", "Te", "Te", "Te", "Te", "Zn", "Zn", "Zn", "Zn", "Zn", "Te", "Te", "Te", "Te", "Te", "Cd", "Cd", "Cd", "Cd", "Cd", "Te", "Te", "Te", "Te", "Te", "Zn", "Zn", "Zn", "Te", "Te", "Te", "Te", "Te", "Te", "Zn", "Zr", "Zr", "Zr", "Zr", "Zr", "Zr", "Zr", "Zr", "Si", "Si", "Si", "Si", "Ru", "Ru", "Ru", "Ru", "Si", "Si", "Si", "Si", "Ru", "Ru", "Ru", "Ru", "Zr", "Zr", "Zr", "Zr", "Ru", "Ru", "Ru", "Ru", "Si", "Si", "Si", "Si", "Zr", "Zr", "Zr", "Zr", "Zr", "Zr", "Zr", "Zr", "Si", "Si", "Si", "Si", "Ru", "Ru", "Ru", "Ru", "Si", "Si", "Si", "Si", "Ru", "Ru", "Ru", "Ru", "Zr", "Zr", "Zr", "Zr"], "cartesian_positions_angstrom": [[3.652, 8.4, -17.754], [0.422, 7.438, -17.778], [-2.805, 6.249, -17.778], [-5.898, 5.177, -17.785], [-4.33, 10.419, -17.405], [1.334, 5.059, -17.375], [-5.268, 2.638, -17.326], [-2.013, 3.742, -17.281], [0.365, 2.566, -16.847], [1.454, 10.111, -16.936], [-5.359, 7.888, -16.937], [-2.033, 9.256, -16.68], [-2.977, 12.635, -16.114], [-4.175, 4.509, -15.745], [-0.685, 5.428, -15.672], [2.724, 6.595, -15.634], [-3.229, 7.093, -15.156], [-0.823, 0.542, -15.103], [0.264, 8.146, -15.04], [1.763, 3.98, -14.498], [-3.504, 10.442, -14.219], [-2.137, 3.998, -13.479], [-6.103, 4.588, -13.592], [-6.783, 6.886, -12.045], [-2.173, 1.595, -11.905], [2.244, 7.823, -11.792], [-2.235, 11.389, -11.782], [-2.288, 5.958, -11.525], [0.06, 6.673, -10.236], [-4.572, 6.761, -10.213], [0.042, 2.239, -10.183], [0.032, 11.133, -10.178], [-4.528, 11.194, -10.177], [-4.501, 4.462, -8.728], [-0.04, 8.903, -8.71], [0.03, 4.468, -8.707], [-8.9, 4.466, -8.692], [-4.451, 8.983, -8.691], [-6.689, 4.464, -7.227], [2.248, 4.469, -7.24], [2.228, 8.939, -7.264], [-2.24, 4.475, -7.282], [-2.242, 8.931, -7.238], [-2.234, 11.169, -5.514], [-6.702, 6.702, -5.514], [2.234, 6.702, -5.514], [-2.234, 2.234, -5.514], [-2.234, 6.702, -5.514], [0.0, 11.169, -3.791], [-4.468, 6.702, -3.791], [-4.468, 11.169, -3.791], [0.0, 2.234, -3.791], [0.0, 6.702, -3.791], [-4.468, 4.468, -2.326], [-4.468, 8.936, -2.326], [0.0, 0.0, -2.326], [0.0, 4.468, -2.326], [0.0, 8.936, -2.326], [-6.702, 4.468, -0.862], [2.234, 4.468, -0.862], [2.234, 8.936, -0.862], [-2.234, 4.468, -0.862], [-2.234, 8.936, -0.862], [-2.234, 11.169, 0.862], [-6.702, 6.702, 0.862], [2.234, 6.702, 0.862], [-2.234, 2.234, 0.862], [-2.234, 6.702, 0.862], [0.0, 11.169, 2.586], [-4.468, 6.702, 2.586], [-4.468, 11.169, 2.586], [0.0, 2.234, 2.586], [0.0, 6.702, 2.586], [-4.468, 4.468, 4.05], [-4.468, 8.936, 4.05], [0.0, 0.0, 4.05], [0.0, 4.468, 4.05], [0.0, 8.936, 4.05], [-6.702, 4.468, 5.514], [2.234, 4.468, 5.514], [2.234, 8.936, 5.514], [-2.234, 4.468, 5.514], [-2.234, 8.936, 5.514], [-2.17, 11.175, 7.314], [-6.77, 6.716, 7.278], [2.431, 6.694, 7.201], [-2.224, 2.23, 7.308], [-2.353, 6.701, 7.169], [-4.483, 6.522, 8.948], [-4.425, 2.346, 9.08], [0.013, 6.694, 8.786], [-4.444, 11.405, 9.068], [-0.013, 2.079, 9.09], [-4.183, 8.952, 9.425], [-0.197, 4.436, 9.985], [0.08, 8.951, 10.128], [-2.306, 8.897, 11.62], [1.5, 8.364, 12.33], [-5.952, 6.008, 12.321], [-0.597, 4.327, 12.683], [-5.816, 9.806, 13.245], [-4.044, 3.03, 13.178], [-3.058, 10.777, 13.384], [-0.616, 9.467, 14.17], [-3.813, 7.789, 13.852], [-1.588, 1.647, 13.892], [-7.364, 7.447, 14.311], [-2.604, 4.877, 15.002], [-4.965, 11.701, 15.217], [0.651, 6.308, 14.676], [-6.243, 4.118, 14.658], [-8.49, 5.259, 15.468], [-1.707, 7.363, 15.471], [1.694, 8.603, 15.527], [-4.995, 6.211, 15.601], [-5.614, 8.81, 15.848], [-2.748, 9.725, 15.871], [-3.423, 2.183, 15.86], [-0.516, 3.062, 16.015], [-4.505, 10.218, 17.524], [1.136, 4.571, 16.947], [-1.154, 11.253, 16.9], [-2.323, 3.662, 17.498], [-0.954, 5.766, 17.302], [-4.638, 4.542, 17.382], [2.078, 6.823, 17.365], [-3.24, 12.452, 17.304], [-3.574, 7.505, 17.421], [-6.975, 6.412, 17.371], [-0.248, 8.658, 17.351], [-1.393, 0.88, 17.465], [-2.394, 10.041, 18.759], [-6.077, 8.773, 18.731], [-3.808, 2.094, 18.736], [-0.192, 3.331, 18.817], [-1.632, 7.432, 19.311], [-5.087, 6.248, 19.302], [1.611, 8.502, 19.329], [-8.34, 5.163, 19.318], [-4.989, 11.667, 19.748], [0.645, 5.946, 19.594], [-6.046, 3.704, 19.605], [-2.727, 5.0, 19.794], [-3.882, 8.314, 20.653], [-7.172, 7.071, 20.887], [-0.502, 9.425, 20.798], [-1.59, 1.612, 20.694], [-2.822, 10.786, 21.168], [-6.226, 9.637, 21.149], [-3.924, 2.972, 21.158], [-0.526, 4.087, 21.17], [-7.969, 4.412, 21.73], [1.699, 7.689, 21.714], [-4.956, 5.42, 21.685], [-1.218, 6.681, 21.698], [3.324, 8.991, 22.935], [-0.149, 8.258, 23.258], [-6.654, 5.582, 23.442], [-3.308, 6.744, 22.873], [-2.522, 9.005, 23.093], [-5.595, 7.897, 23.167], [1.284, 10.285, 23.13], [-0.008, 2.327, 23.162], [-4.757, 10.883, 23.018], [0.819, 5.372, 23.138], [-5.766, 2.934, 23.116], [-2.412, 4.155, 23.062]]}}, {"contact_face": "(10-10)", "contact_strains_percent": [0.5, -3.5], "area_angstrom2": 119.8, "formula": "Cd24Ru30Si30Te57Zn24Zr40", "electron_barrier_eV": 0.71, "hole_barrier_eV": 0.76, "interface_energy_J_per_m2": 0.77, "rough_electron_barriers_at_the_semiconductors_upper_and_lower_faces_from_the_field_in_its_middle_eV": [0.37, 1.05], "k_mesh": [4, 2, 1], "largest_force_eV_per_angstrom": 0.042, "relaxation_settled": true, "thickest_mixed_layer_angstrom": 0.0, "contact_atoms": 100, "contact_atoms_over_3.6_angstrom_from_the_semiconductors": 67, "structure_from_the_learned_potential": {"lattice_angstrom": [[4.468, 8.936, 0.0], [-8.936, 8.936, 0.0], [4.206, 1.036, 42.02]], "species": ["Ru", "Ru", "Ru", "Ru", "Ru", "Si", "Si", "Si", "Si", "Si", "Zr", "Zr", "Zr", "Zr", "Zr", "Zr", "Zr", "Zr", "Zr", "Zr", "Te", "Te", "Te", "Te", "Te", "Te", "Te", "Cd", "Cd", "Cd", "Cd", "Cd", "Cd", "Te", "Te", "Te", "Te", "Te", "Te", "Zn", "Zn", "Zn", "Zn", "Zn", "Zn", "Te", "Te", "Te", "Te", "Te", "Te", "Cd", "Cd", "Cd", "Cd", "Cd", "Cd", "Te", "Te", "Te", "Te", "Te", "Te", "Zn", "Zn", "Zn", "Zn", "Zn", "Zn", "Te", "Te", "Te", "Te", "Te", "Te", "Cd", "Cd", "Cd", "Cd", "Cd", "Cd", "Te", "Te", "Te", "Te", "Te", "Te", "Zn", "Zn", "Zn", "Zn", "Zn", "Zn", "Te", "Te", "Te", "Te", "Te", "Te", "Cd", "Cd", "Cd", "Cd", "Cd", "Cd", "Te", "Te", "Te", "Te", "Te", "Te", "Zn", "Zn", "Zn", "Zn", "Zn", "Te", "Te", "Te", "Te", "Zn", "Te", "Te", "Te", "Te", "Zr", "Zr", "Zr", "Zr", "Zr", "Zr", "Zr", "Zr", "Zr", "Zr", "Si", "Si", "Si", "Si", "Si", "Ru", "Ru", "Ru", "Ru", "Ru", "Si", "Si", "Si", "Si", "Si", "Zr", "Zr", "Zr", "Zr", "Zr", "Ru", "Ru", "Ru", "Ru", "Ru", "Ru", "Ru", "Ru", "Ru", "Ru", "Si", "Si", "Si", "Si", "Si", "Zr", "Zr", "Zr", "Zr", "Zr", "Zr", "Zr", "Zr", "Zr", "Zr", "Si", "Si", "Si", "Si", "Si", "Ru", "Ru", "Ru", "Ru", "Ru", "Si", "Si", "Si", "Si", "Si", "Zr", "Zr", "Zr", "Zr", "Zr", "Ru", "Ru", "Ru", "Ru", "Ru"], "cartesian_positions_angstrom": [[2.11, 9.072, -17.438], [-4.946, 10.758, -17.411], [-3.133, 3.335, -17.376], [-4.146, 7.33, -17.309], [-5.798, 14.027, -17.333], [-1.007, 11.757, -17.127], [-7.259, 10.043, -17.076], [-0.242, 8.25, -16.934], [0.761, 4.582, -16.952], [-6.481, 6.541, -16.842], [-0.657, 2.273, -16.524], [-3.241, 13.004, -16.449], [-1.399, 5.892, -16.198], [-4.296, 16.813, -16.365], [-2.542, 9.647, -16.433], [0.584, 10.265, -15.446], [-4.605, 5.014, -15.746], [1.623, 6.878, -15.581], [-6.591, 12.062, -15.338], [-5.79, 8.73, -15.276], [-4.872, 14.47, -14.625], [-2.349, 3.616, -14.557], [-3.257, 7.479, -14.526], [-1.817, 11.637, -14.163], [-8.42, 9.835, -14.148], [0.67, 4.933, -13.526], [1.146, 8.717, -13.132], [-5.335, 10.53, -12.826], [-6.306, 7.473, -12.446], [-2.156, 10.44, -11.561], [-2.192, 7.696, -11.507], [2.103, 6.414, -11.533], [2.386, 10.708, -11.516], [-4.308, 15.656, -10.437], [0.313, 2.227, -10.302], [-4.568, 6.718, -10.211], [-4.54, 11.167, -10.165], [0.064, 11.206, -10.015], [-0.115, 6.668, -9.866], [-8.888, 8.938, -8.855], [-4.467, 13.521, -8.815], [-4.541, 8.913, -8.71], [-0.035, 4.288, -8.655], [-4.497, 4.554, -8.655], [0.045, 8.959, -8.527], [-2.286, 13.414, -7.254], [-6.742, 8.926, -7.235], [2.262, 4.472, -7.262], [2.343, 8.935, -7.233], [-2.266, 4.454, -7.205], [-2.286, 8.949, -7.224], [-2.234, 11.169, -5.514], [-6.702, 6.702, -5.514], [-6.702, 11.169, -5.514], [2.234, 6.702, -5.514], [-2.234, 2.234, -5.514], [-2.234, 6.702, -5.514], [0.0, 11.169, -3.791], [-4.468, 6.702, -3.791], [-4.468, 11.169, -3.791], [-4.468, 15.637, -3.791], [0.0, 2.234, -3.791], [0.0, 6.702, -3.791], [-4.468, 4.468, -2.326], [-4.468, 8.936, -2.326], [-4.468, 13.403, -2.326], [0.0, 0.0, -2.326], [0.0, 4.468, -2.326], [0.0, 8.936, -2.326], [-2.234, 13.403, -0.862], [-6.702, 8.936, -0.862], [2.234, 4.468, -0.862], [2.234, 8.936, -0.862], [-2.234, 4.468, -0.862], [-2.234, 8.936, -0.862], [-2.234, 11.169, 0.862], [-6.702, 6.702, 0.862], [-6.702, 11.169, 0.862], [2.234, 6.702, 0.862], [-2.234, 2.234, 0.862], [-2.234, 6.702, 0.862], [0.0, 11.169, 2.586], [-4.468, 6.702, 2.586], [-4.468, 11.169, 2.586], [-4.468, 15.637, 2.586], [0.0, 2.234, 2.586], [0.0, 6.702, 2.586], [-4.468, 4.468, 4.05], [-4.468, 8.936, 4.05], [-4.468, 13.403, 4.05], [0.0, 0.0, 4.05], [0.0, 4.468, 4.05], [0.0, 8.936, 4.05], [-2.234, 13.403, 5.514], [-6.702, 8.936, 5.514], [2.234, 4.468, 5.514], [2.234, 8.936, 5.514], [-2.234, 4.468, 5.514], [-2.234, 8.936, 5.514], [-2.434, 11.187, 7.229], [-6.439, 6.681, 7.255], [-6.583, 11.178, 7.24], [2.34, 6.707, 7.237], [-2.378, 2.237, 7.201], [-2.328, 6.715, 7.194], [-0.058, 2.266, 8.837], [-4.33, 6.238, 9.079], [-0.059, 6.532, 8.864], [-4.268, 15.905, 8.926], [-0.134, 11.076, 8.958], [-4.499, 11.17, 9.117], [-4.905, 13.579, 9.84], [0.391, 8.785, 9.964], [-0.043, 4.329, 10.393], [-8.81, 9.175, 10.482], [0.064, 13.018, 10.908], [2.14, 4.877, 11.63], [2.266, 8.937, 11.734], [-5.518, 6.791, 11.921], [-7.214, 9.938, 12.576], [-0.436, 11.666, 12.945], [-1.264, 3.835, 12.961], [-3.123, 11.06, 13.04], [-2.065, 7.502, 13.097], [-3.954, 14.742, 13.206], [-3.809, 5.196, 13.724], [-4.654, 8.7, 13.886], [-5.609, 12.29, 13.874], [2.458, 6.925, 13.89], [1.903, 10.39, 14.237], [-7.653, 8.024, 14.899], [-1.303, 9.646, 14.901], [-0.521, 5.978, 15.006], [0.451, 2.474, 14.932], [-2.329, 13.221, 14.986], [0.026, 11.994, 15.408], [1.795, 4.79, 15.464], [-5.374, 6.565, 15.451], [0.869, 8.263, 15.509], [-6.17, 10.222, 15.544], [-2.976, 7.12, 15.876], [-3.841, 10.862, 15.862], [-4.847, 14.561, 15.91], [3.256, 8.825, 15.931], [-2.169, 3.877, 15.867], [-4.267, 16.478, 17.366], [-1.041, 2.056, 17.128], [-1.732, 5.681, 17.464], [-2.581, 9.28, 17.218], [-3.643, 12.857, 17.34], [1.929, 6.69, 17.419], [0.866, 10.243, 17.386], [-4.324, 4.96, 17.376], [-5.26, 8.477, 17.357], [-6.145, 12.127, 17.406], [0.219, 4.208, 17.34], [-0.681, 7.84, 17.363], [-1.585, 11.6, 17.314], [-2.44, 14.953, 17.342], [-7.875, 9.834, 17.331], [-4.81, 14.516, 18.77], [3.255, 9.039, 18.784], [-2.084, 3.563, 18.73], [-3.034, 7.379, 18.734], [-3.846, 10.735, 18.709], [1.766, 4.784, 19.342], [0.889, 8.335, 19.329], [-0.009, 11.955, 19.281], [-5.366, 6.58, 19.3], [-6.236, 10.139, 19.267], [-7.653, 7.847, 19.791], [0.368, 2.433, 19.708], [-0.518, 6.055, 19.796], [-1.4, 9.638, 19.735], [-2.326, 13.206, 19.73], [2.564, 6.93, 20.886], [1.714, 10.519, 20.75], [-3.596, 5.17, 20.698], [-4.571, 8.729, 20.83], [-5.391, 12.304, 20.709], [-4.038, 14.628, 21.237], [-0.471, 0.29, 21.233], [-1.311, 3.887, 21.217], [-2.255, 7.501, 21.208], [-3.113, 11.033, 21.221], [-6.123, 6.387, 21.804], [-6.992, 9.835, 21.733], [1.008, 4.719, 21.818], [0.144, 8.036, 21.843], [-0.764, 11.84, 21.731], [-5.91, 8.318, 23.398], [-6.577, 11.955, 23.04], [1.299, 6.6, 23.536], [0.455, 10.203, 23.116], [-4.71, 4.868, 23.144], [-3.98, 16.527, 23.18], [-0.269, 2.22, 23.081], [-1.33, 5.874, 23.133], [-2.078, 9.392, 23.131], [-2.981, 13.003, 23.103], [-5.605, 14.223, 23.22], [2.425, 8.806, 23.237], [-2.868, 3.367, 23.121], [-3.826, 7.184, 23.226], [-4.68, 10.452, 23.162]]}, "structure_relaxed_in_r2scan": {"lattice_angstrom": [[4.468, 8.936, 0.0], [-8.936, 8.936, 0.0], [4.184, 1.036, 42.096]], "species": ["Ru", "Ru", "Ru", "Ru", "Ru", "Si", "Si", "Si", "Si", "Si", "Zr", "Zr", "Zr", "Zr", "Zr", "Zr", "Zr", "Zr", "Zr", "Zr", "Te", "Te", "Te", "Te", "Te", "Te", "Te", "Cd", "Cd", "Cd", "Cd", "Cd", "Cd", "Te", "Te", "Te", "Te", "Te", "Te", "Zn", "Zn", "Zn", "Zn", "Zn", "Zn", "Te", "Te", "Te", "Te", "Te", "Te", "Cd", "Cd", "Cd", "Cd", "Cd", "Cd", "Te", "Te", "Te", "Te", "Te", "Te", "Zn", "Zn", "Zn", "Zn", "Zn", "Zn", "Te", "Te", "Te", "Te", "Te", "Te", "Cd", "Cd", "Cd", "Cd", "Cd", "Cd", "Te", "Te", "Te", "Te", "Te", "Te", "Zn", "Zn", "Zn", "Zn", "Zn", "Zn", "Te", "Te", "Te", "Te", "Te", "Te", "Cd", "Cd", "Cd", "Cd", "Cd", "Cd", "Te", "Te", "Te", "Te", "Te", "Te", "Zn", "Zn", "Zn", "Zn", "Zn", "Te", "Te", "Te", "Te", "Zn", "Te", "Te", "Te", "Te", "Zr", "Zr", "Zr", "Zr", "Zr", "Zr", "Zr", "Zr", "Zr", "Zr", "Si", "Si", "Si", "Si", "Si", "Ru", "Ru", "Ru", "Ru", "Ru", "Si", "Si", "Si", "Si", "Si", "Zr", "Zr", "Zr", "Zr", "Zr", "Ru", "Ru", "Ru", "Ru", "Ru", "Ru", "Ru", "Ru", "Ru", "Ru", "Si", "Si", "Si", "Si", "Si", "Zr", "Zr", "Zr", "Zr", "Zr", "Zr", "Zr", "Zr", "Zr", "Zr", "Si", "Si", "Si", "Si", "Si", "Ru", "Ru", "Ru", "Ru", "Ru", "Si", "Si", "Si", "Si", "Si", "Zr", "Zr", "Zr", "Zr", "Zr", "Ru", "Ru", "Ru", "Ru", "Ru"], "cartesian_positions_angstrom": [[2.105, 9.06, -17.453], [-4.885, 10.777, -17.471], [-3.116, 3.341, -17.397], [-4.11, 7.297, -17.355], [-5.79, 14.026, -17.345], [-1.002, 11.737, -17.152], [-7.2, 10.044, -17.121], [-0.257, 8.26, -16.973], [0.768, 4.561, -16.981], [-6.445, 6.526, -16.88], [-0.629, 2.272, -16.586], [-3.227, 12.969, -16.441], [-1.362, 5.898, -16.198], [-4.221, 16.816, -16.328], [-2.548, 9.658, -16.429], [0.639, 10.251, -15.469], [-4.559, 5.014, -15.773], [1.685, 6.91, -15.692], [-6.599, 12.052, -15.343], [-5.751, 8.7, -15.297], [-4.866, 14.446, -14.652], [-2.307, 3.604, -14.638], [-3.252, 7.469, -14.547], [-1.788, 11.602, -14.186], [-8.368, 9.887, -14.21], [0.656, 5.036, -13.613], [1.189, 8.764, -13.146], [-5.26, 10.451, -12.876], [-6.342, 7.628, -12.39], [-2.209, 10.455, -11.536], [-2.23, 7.695, -11.528], [2.09, 6.494, -11.534], [2.336, 10.659, -11.406], [-4.309, 15.664, -10.441], [0.293, 2.229, -10.3], [-4.576, 6.684, -10.204], [-4.597, 11.199, -10.172], [0.009, 11.208, -9.973], [-0.138, 6.655, -9.882], [-8.901, 8.942, -8.849], [-4.471, 13.528, -8.809], [-4.55, 8.915, -8.736], [-0.046, 4.282, -8.652], [-4.508, 4.565, -8.619], [0.021, 8.94, -8.52], [-2.302, 13.414, -7.232], [-6.746, 8.926, -7.232], [2.252, 4.473, -7.256], [2.33, 8.93, -7.228], [-2.264, 4.453, -7.19], [-2.307, 8.945, -7.211], [-2.234, 11.169, -5.514], [-6.702, 6.702, -5.514], [-6.702, 11.169, -5.514], [2.234, 6.702, -5.514], [-2.234, 2.234, -5.514], [-2.234, 6.702, -5.514], [0.0, 11.169, -3.791], [-4.468, 6.702, -3.791], [-4.468, 11.169, -3.791], [-4.468, 15.637, -3.791], [0.0, 2.234, -3.791], [0.0, 6.702, -3.791], [-4.468, 4.468, -2.326], [-4.468, 8.936, -2.326], [-4.468, 13.403, -2.326], [0.0, 0.0, -2.326], [0.0, 4.468, -2.326], [0.0, 8.936, -2.326], [-2.234, 13.403, -0.862], [-6.702, 8.936, -0.862], [2.234, 4.468, -0.862], [2.234, 8.936, -0.862], [-2.234, 4.468, -0.862], [-2.234, 8.936, -0.862], [-2.234, 11.169, 0.862], [-6.702, 6.702, 0.862], [-6.702, 11.169, 0.862], [2.234, 6.702, 0.862], [-2.234, 2.234, 0.862], [-2.234, 6.702, 0.862], [0.0, 11.169, 2.586], [-4.468, 6.702, 2.586], [-4.468, 11.169, 2.586], [-4.468, 15.637, 2.586], [0.0, 2.234, 2.586], [0.0, 6.702, 2.586], [-4.468, 4.468, 4.05], [-4.468, 8.936, 4.05], [-4.468, 13.403, 4.05], [0.0, 0.0, 4.05], [0.0, 4.468, 4.05], [0.0, 8.936, 4.05], [-2.234, 13.403, 5.514], [-6.702, 8.936, 5.514], [2.234, 4.468, 5.514], [2.234, 8.936, 5.514], [-2.234, 4.468, 5.514], [-2.234, 8.936, 5.514], [-2.436, 11.187, 7.236], [-6.424, 6.676, 7.235], [-6.576, 11.169, 7.228], [2.387, 6.714, 7.219], [-2.439, 2.247, 7.199], [-2.38, 6.714, 7.147], [-0.076, 2.198, 8.794], [-4.328, 6.258, 9.038], [-0.051, 6.627, 8.768], [-4.253, 15.891, 8.928], [-0.154, 11.112, 9.001], [-4.513, 11.15, 9.12], [-4.921, 13.569, 9.812], [0.428, 8.829, 9.981], [0.184, 4.382, 10.063], [-8.808, 9.158, 10.537], [-0.04, 13.084, 10.946], [2.124, 4.855, 11.621], [2.272, 8.932, 11.759], [-5.463, 6.853, 11.922], [-7.2, 9.927, 12.624], [-0.422, 11.605, 12.938], [-1.329, 3.808, 13.082], [-3.129, 11.063, 13.065], [-2.042, 7.489, 13.103], [-3.965, 14.76, 13.245], [-3.854, 5.211, 13.736], [-4.637, 8.7, 13.919], [-5.631, 12.275, 13.88], [2.439, 6.912, 13.917], [1.877, 10.364, 14.263], [-7.657, 8.02, 14.907], [-1.285, 9.652, 14.868], [-0.564, 5.943, 15.045], [0.456, 2.467, 14.929], [-2.35, 13.206, 15.018], [0.027, 12.0, 15.424], [1.785, 4.777, 15.487], [-5.399, 6.568, 15.472], [0.857, 8.247, 15.539], [-6.168, 10.229, 15.57], [-2.997, 7.161, 15.903], [-3.839, 10.931, 15.907], [-4.845, 14.522, 15.954], [3.242, 8.799, 15.941], [-2.139, 3.833, 15.897], [-4.225, 16.475, 17.366], [-1.033, 2.019, 17.162], [-1.784, 5.681, 17.521], [-2.533, 9.331, 17.207], [-3.667, 12.855, 17.466], [1.921, 6.676, 17.435], [0.837, 10.236, 17.397], [-4.345, 4.948, 17.39], [-5.246, 8.481, 17.373], [-6.164, 12.126, 17.446], [0.215, 4.224, 17.38], [-0.683, 7.831, 17.389], [-1.577, 11.646, 17.36], [-2.428, 14.925, 17.39], [-7.866, 9.836, 17.361], [-4.844, 14.58, 18.811], [3.26, 8.97, 18.807], [-2.071, 3.542, 18.754], [-3.038, 7.447, 18.773], [-3.835, 10.676, 18.763], [1.76, 4.78, 19.387], [0.88, 8.32, 19.337], [0.003, 11.953, 19.312], [-5.35, 6.589, 19.322], [-6.235, 10.122, 19.304], [-7.65, 7.836, 19.834], [0.379, 2.424, 19.76], [-0.527, 6.048, 19.827], [-1.378, 9.643, 19.81], [-2.297, 13.22, 19.797], [2.559, 6.935, 20.907], [1.722, 10.502, 20.757], [-3.575, 5.179, 20.699], [-4.57, 8.726, 20.886], [-5.375, 12.296, 20.717], [-4.05, 14.61, 21.274], [-0.469, 0.283, 21.27], [-1.317, 3.874, 21.236], [-2.251, 7.499, 21.247], [-3.121, 11.03, 21.256], [-6.123, 6.406, 21.848], [-6.989, 9.769, 21.782], [1.0, 4.739, 21.844], [0.153, 7.996, 21.867], [-0.782, 11.877, 21.76], [-5.92, 8.316, 23.519], [-6.617, 11.938, 23.042], [1.331, 6.586, 23.569], [0.446, 10.2, 23.124], [-4.669, 4.903, 23.194], [-4.009, 16.504, 23.226], [-0.298, 2.214, 23.113], [-1.345, 5.852, 23.167], [-2.075, 9.389, 23.163], [-2.961, 13.0, 23.146], [-5.594, 14.19, 23.242], [2.419, 8.826, 23.262], [-2.851, 3.371, 23.116], [-3.824, 7.204, 23.267], [-4.685, 10.455, 23.199]]}}, {"contact_face": "(10-10)", "contact_strains_percent": [2.6, -5.4], "area_angstrom2": 119.8, "formula": "Cd18Ru30Si30Te52Zn24Zr40", "electron_barrier_eV": 0.59, "hole_barrier_eV": 0.89, "interface_energy_J_per_m2": 0.68, "rough_electron_barriers_at_the_semiconductors_upper_and_lower_faces_from_the_field_in_its_middle_eV": [1.18, 0.0], "depth_of_the_deepest_atom_whose_bonding_differs_from_the_bulks_angstrom": 3.6, "k_mesh": [4, 2, 1], "largest_force_eV_per_angstrom": 0.087, "relaxation_settled": true, "thickest_mixed_layer_angstrom": 0.0, "contact_atoms": 100, "contact_atoms_over_3.6_angstrom_from_the_semiconductors": 70, "structure_from_the_learned_potential": {"lattice_angstrom": [[4.468, 4.468, 0.0], [-13.403, 13.403, 0.0], [2.901, 1.589, 38.623]], "species": ["Ru", "Ru", "Ru", "Ru", "Ru", "Si", "Si", "Si", "Si", "Si", "Zr", "Zr", "Zr", "Zr", "Zr", "Zr", "Zr", "Zr", "Zr", "Zr", "Te", "Te", "Te", "Te", "Te", "Te", "Te", "Te", "Zn", "Zn", "Zn", "Zn", "Zn", "Zn", "Te", "Te", "Te", "Te", "Te", "Te", "Cd", "Cd", "Cd", "Cd", "Cd", "Cd", "Te", "Te", "Te", "Te", "Te", "Te", "Zn", "Zn", "Zn", "Zn", "Zn", "Zn", "Te", "Te", "Te", "Te", "Te", "Te", "Cd", "Cd", "Cd", "Cd", "Cd", "Cd", "Te", "Te", "Te", "Te", "Te", "Te", "Zn", "Zn", "Zn", "Zn", "Zn", "Zn", "Te", "Te", "Te", "Te", "Te", "Te", "Cd", "Cd", "Cd", "Cd", "Cd", "Cd", "Te", "Te", "Te", "Te", "Te", "Te", "Zn", "Zn", "Zn", "Te", "Te", "Te", "Te", "Zn", "Zn", "Zn", "Te", "Te", "Te", "Te", "Zr", "Zr", "Zr", "Zr", "Zr", "Zr", "Zr", "Zr", "Zr", "Zr", "Si", "Si", "Si", "Si", "Si", "Ru", "Ru", "Ru", "Ru", "Ru", "Si", "Si", "Si", "Si", "Si", "Ru", "Ru", "Ru", "Ru", "Ru", "Zr", "Zr", "Zr", "Zr", "Zr", "Ru", "Ru", "Ru", "Ru", "Ru", "Si", "Si", "Si", "Si", "Si", "Zr", "Zr", "Zr", "Zr", "Zr", "Zr", "Zr", "Zr", "Zr", "Zr", "Si", "Si", "Si", "Si", "Si", "Ru", "Ru", "Ru", "Ru", "Ru", "Si", "Si", "Si", "Si", "Si", "Ru", "Ru", "Ru", "Ru", "Ru", "Zr", "Zr", "Zr", "Zr", "Zr"], "cartesian_positions_angstrom": [[-5.491, 10.973, -14.212], [-0.287, 5.872, -14.112], [-3.163, 8.627, -14.148], [2.59, 2.899, -14.154], [-8.47, 14.019, -14.07], [0.689, 1.416, -13.73], [-4.731, 6.767, -13.716], [-7.313, 9.469, -13.726], [-10.028, 12.203, -13.646], [-1.916, 4.162, -13.658], [-8.201, 16.669, -13.211], [-2.972, 11.351, -13.287], [-0.026, 8.577, -13.091], [-5.362, 14.13, -12.86], [2.635, 6.134, -12.775], [-10.591, 14.456, -12.217], [-7.484, 11.839, -12.534], [0.544, 3.867, -12.522], [-2.336, 6.484, -12.376], [-5.147, 8.969, -12.212], [-2.349, 9.233, -11.502], [-7.823, 14.476, -11.248], [3.219, 3.732, -11.092], [-4.908, 11.735, -10.947], [0.201, 6.626, -10.631], [-0.37, 2.477, -10.154], [-8.859, 10.903, -10.159], [-4.239, 6.576, -10.077], [0.121, 8.701, -8.796], [-0.138, 0.235, -8.747], [-0.042, 4.638, -8.721], [-4.467, 13.194, -8.712], [-8.929, 13.122, -8.781], [-4.321, 8.427, -8.321], [-6.735, 13.379, -7.292], [-11.219, 13.416, -7.414], [-2.056, 8.938, -7.233], [-6.676, 8.899, -7.27], [2.162, 4.486, -7.248], [-2.22, 4.491, -7.232], [-6.702, 11.169, -5.514], [-11.169, 11.169, -5.514], [-2.234, 6.702, -5.514], [-6.702, 6.702, -5.514], [-11.169, 15.637, -5.514], [2.234, 6.702, -5.514], [-4.468, 11.169, -3.791], [-8.936, 11.169, -3.791], [0.0, 6.702, -3.791], [-4.468, 6.702, -3.791], [-8.936, 15.637, -3.791], [0.0, 2.234, -3.791], [-4.468, 13.403, -2.326], [-8.936, 13.403, -2.326], [0.0, 8.936, -2.326], [-4.468, 8.936, -2.326], [0.0, 0.0, -2.326], [0.0, 4.468, -2.326], [-6.702, 13.403, -0.862], [-11.169, 13.403, -0.862], [-2.234, 8.936, -0.862], [-6.702, 8.936, -0.862], [2.234, 4.468, -0.862], [-2.234, 4.468, -0.862], [-6.702, 11.169, 0.862], [-11.169, 11.169, 0.862], [-2.234, 6.702, 0.862], [-6.702, 6.702, 0.862], [-11.169, 15.637, 0.862], [2.234, 6.702, 0.862], [-4.468, 11.169, 2.586], [-8.936, 11.169, 2.586], [0.0, 6.702, 2.586], [-4.468, 6.702, 2.586], [-8.936, 15.637, 2.586], [0.0, 2.234, 2.586], [-4.468, 13.403, 4.05], [-8.936, 13.403, 4.05], [0.0, 8.936, 4.05], [-4.468, 8.936, 4.05], [0.0, 0.0, 4.05], [0.0, 4.468, 4.05], [-6.702, 13.403, 5.514], [-11.169, 13.403, 5.514], [-2.234, 8.936, 5.514], [-6.702, 8.936, 5.514], [2.234, 4.468, 5.514], [-2.234, 4.468, 5.514], [-6.612, 11.163, 7.246], [-11.237, 11.156, 7.213], [-2.087, 6.709, 7.215], [-6.714, 6.678, 7.284], [-11.12, 15.656, 7.298], [2.233, 6.698, 7.315], [-8.948, 11.492, 8.795], [-4.374, 6.959, 8.797], [-8.924, 15.341, 9.044], [0.017, 6.597, 9.071], [-4.474, 11.053, 9.144], [-0.014, 2.284, 9.231], [-8.855, 9.072, 9.341], [-4.192, 4.593, 9.647], [-12.986, 13.246, 9.716], [-11.038, 13.089, 11.768], [-2.686, 4.511, 11.884], [-7.864, 9.607, 11.976], [-5.94, 6.961, 11.939], [-1.075, 2.334, 12.009], [-9.679, 11.224, 12.842], [-4.108, 11.321, 12.711], [-7.13, 13.711, 12.936], [0.916, 5.648, 12.93], [-9.791, 16.588, 12.95], [-1.831, 8.374, 13.01], [-4.535, 8.376, 13.904], [-9.764, 13.984, 14.156], [-1.658, 5.797, 14.201], [0.901, 2.951, 13.911], [-6.759, 11.111, 14.192], [0.606, 8.066, 14.604], [-7.475, 16.187, 14.655], [-4.688, 13.423, 14.673], [3.188, 5.364, 14.795], [-2.163, 10.627, 14.872], [-9.289, 11.567, 15.344], [-4.018, 6.158, 15.401], [-1.287, 3.457, 15.42], [-6.626, 8.776, 15.477], [-12.087, 14.25, 15.461], [-4.768, 10.338, 15.827], [-7.614, 13.256, 15.723], [0.553, 5.01, 15.783], [-10.511, 16.094, 15.793], [-2.439, 7.969, 15.826], [-5.683, 12.416, 16.989], [-8.446, 15.169, 17.054], [2.375, 4.524, 17.345], [-0.399, 7.034, 16.941], [-2.985, 9.769, 17.467], [-3.309, 12.174, 17.277], [-5.979, 14.904, 17.172], [-8.662, 17.547, 17.265], [1.992, 6.89, 17.252], [-0.579, 9.437, 17.264], [-7.654, 10.554, 17.29], [-10.318, 13.218, 17.297], [0.406, 2.55, 17.343], [-2.289, 5.167, 17.327], [-4.938, 7.808, 17.329], [-5.06, 10.622, 18.661], [-7.603, 13.186, 18.566], [-10.319, 15.878, 18.628], [0.31, 5.235, 18.633], [-2.168, 7.709, 18.651], [-6.7, 8.866, 19.182], [-9.351, 11.5, 19.178], [-12.042, 14.204, 19.201], [-1.315, 3.464, 19.223], [-3.968, 6.102, 19.232], [-4.909, 13.297, 19.566], [-7.557, 15.989, 19.618], [3.179, 5.284, 19.737], [0.483, 7.892, 19.607], [-2.12, 10.724, 19.83], [-7.15, 11.068, 20.705], [-9.75, 13.781, 20.544], [0.913, 3.02, 20.725], [-1.744, 5.668, 20.702], [-4.344, 8.496, 20.458], [-4.475, 11.108, 21.104], [-7.107, 13.746, 21.08], [-9.797, 16.412, 21.104], [0.912, 5.702, 21.136], [-1.732, 8.342, 21.098], [-7.344, 8.447, 21.615], [-9.784, 10.876, 21.687], [-12.639, 13.727, 21.652], [-1.798, 2.907, 21.708], [-4.478, 5.526, 21.65], [-8.008, 10.185, 23.424], [-10.556, 12.912, 22.891], [0.13, 2.129, 23.394], [-2.642, 4.893, 23.185], [-5.293, 7.566, 22.778], [-5.628, 10.019, 23.04], [-8.151, 12.583, 23.079], [-10.919, 15.316, 23.054], [-0.151, 4.577, 23.12], [-2.896, 7.262, 23.025], [-5.432, 12.791, 23.003], [-8.062, 15.437, 22.998], [2.63, 4.719, 23.0], [-0.067, 7.402, 23.03], [-2.757, 10.055, 22.989]]}, "structure_relaxed_in_r2scan": {"lattice_angstrom": [[4.468, 4.468, 0.0], [-13.403, 13.403, 0.0], [2.935, 1.574, 38.687]], "species": ["Ru", "Ru", "Ru", "Ru", "Ru", "Si", "Si", "Si", "Si", "Si", "Zr", "Zr", "Zr", "Zr", "Zr", "Zr", "Zr", "Zr", "Zr", "Zr", "Te", "Te", "Te", "Te", "Te", "Te", "Te", "Te", "Zn", "Zn", "Zn", "Zn", "Zn", "Zn", "Te", "Te", "Te", "Te", "Te", "Te", "Cd", "Cd", "Cd", "Cd", "Cd", "Cd", "Te", "Te", "Te", "Te", "Te", "Te", "Zn", "Zn", "Zn", "Zn", "Zn", "Zn", "Te", "Te", "Te", "Te", "Te", "Te", "Cd", "Cd", "Cd", "Cd", "Cd", "Cd", "Te", "Te", "Te", "Te", "Te", "Te", "Zn", "Zn", "Zn", "Zn", "Zn", "Zn", "Te", "Te", "Te", "Te", "Te", "Te", "Cd", "Cd", "Cd", "Cd", "Cd", "Cd", "Te", "Te", "Te", "Te", "Te", "Te", "Zn", "Zn", "Zn", "Te", "Te", "Te", "Te", "Zn", "Zn", "Zn", "Te", "Te", "Te", "Te", "Zr", "Zr", "Zr", "Zr", "Zr", "Zr", "Zr", "Zr", "Zr", "Zr", "Si", "Si", "Si", "Si", "Si", "Ru", "Ru", "Ru", "Ru", "Ru", "Si", "Si", "Si", "Si", "Si", "Ru", "Ru", "Ru", "Ru", "Ru", "Zr", "Zr", "Zr", "Zr", "Zr", "Ru", "Ru", "Ru", "Ru", "Ru", "Si", "Si", "Si", "Si", "Si", "Zr", "Zr", "Zr", "Zr", "Zr", "Zr", "Zr", "Zr", "Zr", "Zr", "Si", "Si", "Si", "Si", "Si", "Ru", "Ru", "Ru", "Ru", "Ru", "Si", "Si", "Si", "Si", "Si", "Ru", "Ru", "Ru", "Ru", "Ru", "Zr", "Zr", "Zr", "Zr", "Zr"], "cartesian_positions_angstrom": [[-5.528, 11.03, -14.248], [-0.292, 5.848, -14.156], [-3.224, 8.69, -14.146], [2.557, 2.938, -14.199], [-8.473, 14.044, -14.11], [0.669, 1.421, -13.792], [-4.776, 6.785, -13.731], [-7.343, 9.491, -13.797], [-10.047, 12.218, -13.709], [-1.94, 4.169, -13.69], [-8.227, 16.696, -13.193], [-3.024, 11.388, -13.26], [-0.024, 8.639, -12.991], [-5.375, 14.148, -12.869], [2.623, 6.134, -12.784], [-10.58, 14.472, -12.297], [-7.487, 11.887, -12.601], [0.545, 3.853, -12.568], [-2.322, 6.552, -12.483], [-5.198, 9.051, -12.293], [-2.413, 9.252, -11.474], [-7.824, 14.508, -11.242], [3.21, 3.72, -11.075], [-4.926, 11.768, -10.934], [0.208, 6.614, -10.64], [-0.416, 2.527, -10.151], [-8.806, 10.909, -10.18], [-4.16, 6.453, -10.086], [0.171, 8.632, -8.792], [-0.089, 0.281, -8.8], [-0.021, 4.642, -8.691], [-4.452, 13.188, -8.738], [-8.942, 13.049, -8.733], [-4.317, 8.253, -8.264], [-6.72, 13.383, -7.284], [-11.212, 13.421, -7.392], [-2.062, 8.923, -7.246], [-6.648, 8.888, -7.281], [2.21, 4.493, -7.248], [-2.197, 4.48, -7.188], [-6.702, 11.169, -5.514], [-11.169, 11.169, -5.514], [-2.234, 6.702, -5.514], [-6.702, 6.702, -5.514], [-11.169, 15.637, -5.514], [2.234, 6.702, -5.514], [-4.468, 11.169, -3.791], [-8.936, 11.169, -3.791], [0.0, 6.702, -3.791], [-4.468, 6.702, -3.791], [-8.936, 15.637, -3.791], [0.0, 2.234, -3.791], [-4.468, 13.403, -2.326], [-8.936, 13.403, -2.326], [0.0, 8.936, -2.326], [-4.468, 8.936, -2.326], [0.0, 0.0, -2.326], [0.0, 4.468, -2.326], [-6.702, 13.403, -0.862], [-11.169, 13.403, -0.862], [-2.234, 8.936, -0.862], [-6.702, 8.936, -0.862], [2.234, 4.468, -0.862], [-2.234, 4.468, -0.862], [-6.702, 11.169, 0.862], [-11.169, 11.169, 0.862], [-2.234, 6.702, 0.862], [-6.702, 6.702, 0.862], [-11.169, 15.637, 0.862], [2.234, 6.702, 0.862], [-4.468, 11.169, 2.586], [-8.936, 11.169, 2.586], [0.0, 6.702, 2.586], [-4.468, 6.702, 2.586], [-8.936, 15.637, 2.586], [0.0, 2.234, 2.586], [-4.468, 13.403, 4.05], [-8.936, 13.403, 4.05], [0.0, 8.936, 4.05], [-4.468, 8.936, 4.05], [0.0, 0.0, 4.05], [0.0, 4.468, 4.05], [-6.702, 13.403, 5.514], [-11.169, 13.403, 5.514], [-2.234, 8.936, 5.514], [-6.702, 8.936, 5.514], [2.234, 4.468, 5.514], [-2.234, 4.468, 5.514], [-6.63, 11.165, 7.23], [-11.243, 11.156, 7.207], [-2.106, 6.706, 7.204], [-6.722, 6.683, 7.273], [-11.13, 15.655, 7.288], [2.233, 6.699, 7.317], [-8.956, 11.494, 8.775], [-4.385, 6.968, 8.784], [-8.932, 15.339, 9.024], [0.002, 6.595, 9.05], [-4.489, 11.068, 9.094], [-0.008, 2.279, 9.203], [-8.85, 9.081, 9.366], [-4.216, 4.594, 9.612], [-12.996, 13.243, 9.69], [-11.032, 13.055, 11.774], [-2.719, 4.542, 11.878], [-7.787, 9.636, 11.965], [-6.041, 6.877, 11.932], [-1.065, 2.402, 12.012], [-9.617, 11.236, 12.841], [-4.087, 11.345, 12.929], [-7.111, 13.738, 12.965], [0.94, 5.646, 12.941], [-9.799, 16.605, 12.948], [-1.841, 8.366, 13.033], [-4.539, 8.263, 13.915], [-9.781, 13.984, 14.143], [-1.657, 5.766, 14.195], [0.902, 2.957, 13.958], [-6.788, 11.129, 14.223], [0.616, 8.038, 14.618], [-7.496, 16.211, 14.673], [-4.687, 13.466, 14.669], [3.209, 5.39, 14.789], [-2.126, 10.578, 14.897], [-9.295, 11.598, 15.378], [-4.004, 6.123, 15.425], [-1.289, 3.456, 15.456], [-6.623, 8.745, 15.464], [-12.076, 14.252, 15.508], [-4.766, 10.333, 15.776], [-7.61, 13.278, 15.741], [0.534, 5.039, 15.792], [-10.464, 16.063, 15.804], [-2.428, 7.943, 15.838], [-5.669, 12.411, 16.968], [-8.405, 15.167, 17.125], [2.368, 4.53, 17.332], [-0.414, 7.04, 16.967], [-3.008, 9.732, 17.471], [-3.3, 12.144, 17.28], [-5.975, 14.896, 17.186], [-8.664, 17.543, 17.296], [1.969, 6.899, 17.283], [-0.593, 9.433, 17.298], [-7.642, 10.508, 17.286], [-10.319, 13.243, 17.322], [0.399, 2.551, 17.376], [-2.301, 5.162, 17.355], [-4.941, 7.791, 17.345], [-5.078, 10.624, 18.644], [-7.539, 13.137, 18.598], [-10.326, 15.892, 18.648], [0.298, 5.262, 18.672], [-2.164, 7.7, 18.698], [-6.695, 8.842, 19.186], [-9.341, 11.503, 19.161], [-12.046, 14.204, 19.228], [-1.314, 3.472, 19.241], [-3.97, 6.094, 19.266], [-4.895, 13.302, 19.589], [-7.526, 16.011, 19.686], [3.159, 5.306, 19.762], [0.492, 7.889, 19.678], [-2.118, 10.71, 19.832], [-7.138, 11.066, 20.678], [-9.719, 13.778, 20.545], [0.911, 3.034, 20.72], [-1.751, 5.659, 20.749], [-4.351, 8.49, 20.483], [-4.461, 11.097, 21.109], [-7.095, 13.748, 21.096], [-9.808, 16.414, 21.108], [0.899, 5.694, 21.189], [-1.746, 8.339, 21.128], [-7.34, 8.447, 21.618], [-9.743, 10.861, 21.667], [-12.641, 13.738, 21.669], [-1.817, 2.921, 21.72], [-4.46, 5.508, 21.694], [-7.991, 10.2, 23.425], [-10.546, 12.892, 22.916], [0.162, 2.154, 23.404], [-2.645, 4.901, 23.329], [-5.298, 7.562, 22.819], [-5.601, 9.994, 23.045], [-8.142, 12.593, 23.086], [-10.894, 15.289, 23.065], [-0.172, 4.577, 23.155], [-2.9, 7.269, 23.066], [-5.433, 12.775, 23.015], [-8.069, 15.438, 23.001], [2.628, 4.718, 23.024], [-0.078, 7.402, 23.066], [-2.745, 10.054, 23.006]]}}], "notes_on_the_results": {"notes": ["in cells 1, 2 and 3 the two interfaces together are rich in the semiconductor's anions, as the search could choose among a face's endings and add atoms; a real contact with fewer to draw on could have another barrier", "the chemical potentials given are in the middle of the range that the two crystals allow; the search could add or remove atoms at those, as if from a reservoir, and the interface energy includes what that gained; had the two crystals been their only source, with pure elements left over, the same cells would give about 2.5 J/m², or less if those elements reacted in turn", "at electron barriers under 0.16 eV the Fermi level is inside r²SCAN's own conduction band, whose electrons may hold the barrier up"]}, "run_times": ["structure search with the learned potential PET-MAD, 3 runs (167 to 205 atoms): 1,009 to 1,351 s each on 16 vCPUs (AMD EPYC).", "r²SCAN relaxation in our DFT code (167 atoms): 1,110 s on 16 vCPUs (AMD EPYC).", "r²SCAN single point in our DFT code (167 atoms): 820 s on 60 vCPUs (AMD EPYC).", "r²SCAN relaxation in our DFT code, 2 runs (194 to 205 atoms): 314 to 340 s each on 60 vCPUs (AMD EPYC).", "r²SCAN single point in our DFT code, 2 runs (194 to 205 atoms): 182 to 214 s each on 60 vCPUs (AMD EPYC)."]}